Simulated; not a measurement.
{"formula": "Na2S2O6·2H2O", "space_group": "Pnma", "property": "a calculation that gave no result", "of": {"calculation": "Bader's analysis"}, "method": {"name": "Bader's analysis, for the crystal as relaxed in r²SCAN", "program": "dft"}, "notes": ["The remaining notes are on the crystal's structure and ground state.", "The gap in r²SCAN is typically 20 to 30% too narrow, by our tests."], "caution": "The crystal's structure or ground state is in some doubt; see the notes after the results.", "structure": {"cell": {"a": 6.433, "b": 10.688, "c": 10.516}, "sites": [["Na", "8d", 0.0664, 0.0608, 0.1528], ["H", "8d", 0.184, 0.5671, 0.3914], ["H", "8d", 0.2139, 0.1232, 0.7713], ["S", "4c", 0.2499, 0.25, 0.5437], ["S", "4c", 0.4935, 0.25, 0.0907], ["O", "4c", 0.0867, 0.25, 0.2825], ["O", "4c", 0.1421, 0.25, 0.6666], ["O", "8d", 0.1188, 0.635, 0.561], ["O", "8d", 0.1343, 0.6353, 0.0194], ["O", "8d", 0.2516, 0.0443, 0.8113]], "relaxed_in": "r²SCAN", "starting_structure": "a calculated one from the Materials Project"}, "ground_state": {"method": "r²SCAN", "program": "dft", "energy_above_hull_meV_per_atom": 29, "magnetic_order": "none"}, "notes_on_the_results": {"notes": ["The DFT code has no result, since this run didn't finish.", "The remaining notes are on the crystal's structure and ground state.", "Learned potentials relaxed some other structures of this formula and put them higher, and DFT didn't calculate them, so one may still be lower."]}, "run_times": {"this_calculation": ["r²SCAN single point with Bader charges, stopped by an error, 3 runs (64 atoms, 54 k-points): 4.0 to 5.9 min each on 16 vCPUs (AMD EPYC), summing to 14 min."]}}